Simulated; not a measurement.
{"formula": "Sc4Ru2CuAl", "space_group": "R-3m", "property": "optical response and colour of a metal", "method": {"name": "r²SCAN", "program": "dft", "known_error": "In our tests on 21 metals, its reflectance near 633 nm missed the measured one by 4 percentage points in the median, but by 19 to 28 in copper, TiN and AuAl₂, and in an earlier test by 38 in VN."}, "notes": ["The spectrum is that of independent particles, without local fields or spin–orbit coupling. The free electrons' damping isn't calculated, but taken as 0.1 eV. The transitions between bands are smeared by 0.1 eV, and their lifetimes, which would smooth peaks and dips, are left out.", "A reflectance is a flat surface's at normal incidence, and the colour is that of its mirror reflection in daylight. They and ε are means over polarisations. The film is free-standing and has that mean ε, and the sunlight is AM1.5G. The sphere is far smaller than the wavelength, and a value for a range is a mean over photon energy. The dip is the lowest clear local minimum from 390 to 750 nm, and its place is only rough.", "The lowest plasmon is taken as the first energy at which ε₁ rises through zero with an ε₂ under 2, or under 5 if that zero is sharp. The strongest peak of energy loss can lie far higher. Over 8 eV ε₁ often grazes zero, so the plasmon can be many eV wide, and another zero could have counted. Its energy hasn't been tested against measurement."], "structure": {"cell": {"a": 4.595, "c": 22.483}, "sites": [["Sc", "6c", 0, 0, 0.1216], ["Sc", "6c", 0, 0, 0.3719], ["Ru", "6c", 0, 0, 0.2477], ["Cu", "3a", 0, 0, 0], ["Al", "3b", 0, 0, 0.5]], "relaxed_in": "r²SCAN", "starting_structure": "a calculated one from the Alexandria database"}, "values": {"unscreened_plasma_energy_of_free_electrons_eV": 4.3, "least_unscreened_plasma_energy_over_polarisations_eV": 4.14, "polarisation_of_plasmon_and_onset": "none, as they are those of the mean ε", "lowest_plasmon_eV": 13.86, "interband_onset_eV": null, "reflectance_percent": {"450 nm": 45, "550 nm": 48, "633 nm": 41, "650 nm": 40}, "permittivity_at_633_nm": {"ε1": 5.6, "ε2": 12}, "dip_in_reflectance": {"wavelength_nm": 670, "reflectance_percent": 40}, "interband_ε2": {"0.5 eV": 53, "0.75 eV": 44, "1 eV": 30, "1.25 eV": 17, "1.5 eV": 14, "2 eV": 13, "3 eV": 12, "5 eV": 9.2}, "colour_CIELAB": {"L*": 74, "a*": -6, "b*": 1, "C*": 6}, "sunlight_absorbed_by_an_opaque_piece_percent": 45, "daylight_through_a_10_nm_film_percent": 27, "width_of_hyperbolic_range_eV": 0.0, "absorption_of_a_small_sphere_in_water_um2_per_um3": {"400 to 700 nm": 15, "700 to 1350 nm": 8.3}, "mean_interband_ε2_from_800_to_2500_nm": 30}, "ground_state": {"method": "r²SCAN", "program": "dft", "energy_above_hull_meV_per_atom": 44, "magnetic_order": "none"}, "notes_on_the_results": {"notes": ["The free electrons' plasma energy is 4.30 eV (4.4 across c and 4.1 along c). The mean ε₁ first rises through zero at 1.71 eV, but with an ε₂ of 11 that is too damped to count as a plasmon. The lowest zero that is sharp, or has little loss, is the plasmon at 13.86 eV.", "Up to 8 eV, the mean ε₂ of the transitions between bands has local peaks of 17 at 2.4 eV and 17 at 3.6 eV. It is already over 1 at 0.3 eV, the lowest energy that is looked at, so no onset is given. A clear window, in which it stays under 1 just above the plasmon, is looked for only where the plasmon lies under 5 eV.", "At 633 nm, depending on the polarisation, it reflects 41% across c and 39% along c, a contrast of 2 points.", "Between 0.5 and 5 eV, a small sphere of it in water absorbs with its most prominent peak at 1.68 eV, where its cross-section for each volume is 15 μm² per μm³ and ε is −1.6 + 11i for the polarisation that absorbs most. By 5 eV that cross-section has risen further, to 58. The sphere's plasmon needs ε₁ near −3.5 and a small ε₂.", "From 3.68 eV to 3.81 eV, ε₁ is negative for one polarisation and positive for another, and that is the widest of several such stretches. But to count as hyperbolic it has to be larger in size than ε₂ in both, and no such range is 0.05 eV wide. Within that stretch it comes nearest at 3.71 eV, where ε is 0.46 + 16i across c and −0.47 + 16i along c."]}, "run_times": {"this_property": ["r²SCAN single point with independent-particle optics (8 atoms, 500 k-points, 122 bands, k·p interpolation between the k-points): 73 s on 4 vCPUs (AMD EPYC)."]}}